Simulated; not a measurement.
{"series": "Films of MgIn3 (space group Pm-3m) with diffuse faces", "what_changes": "the face and the current's direction", "about": "These values are gathered from the members' own records, and the series may have further members that aren't given here. A pair of members is compared in the methods that have both. The methods disagree on it if two put it in opposite orders, each by more than any stated margin, and it's otherwise too close to tell if one is within that margin. Signs are counted likewise. A percentage is null where the mean size is within the margin. Agreement between methods doesn't show that they're right.", "quantities": [{"quantity": "the resistivity at 10 nm and 295 K, in µΩ cm", "methods_and_checks": ["Plane-wave PAW DFT, on perfect crystals, each at its functional's own 0 K lattice. Each film or square line is a flawless single crystal at 295 K, with the bulk's bands, and with walls that are assumed to scatter every electron diffusely. Grain boundaries, liners, surface states and confinement are left out, so the narrowest widths only show that model's limit. It's solved in the relaxation-time approximation, in which each state takes the transport time of the nearest patch of the Fermi surface in the bulk's full Boltzmann solution for scattering by phonons. A mean is over 192 evenly spread orientations, as for long grains in series. This model passed its lab check on elemental metals' films. With diffuse faces the main method differed from 16 measured rises in resistivity of thin single-crystal films, of 6 elemental metals and nearly all from one laboratory, by 39% on average (12 too low), where our limit for passing is 50%, and gave about half of the one magnet's. It differed from 12 less certain values by a factor of 1.5 on average. An earlier study of this model missed a stricter limit on more films. Lines are unchecked. No compound has a firm check. The indices count a conventional cell whose a, b and c are 4.60, 4.60 and 4.60 Å."], "members": [{"member": "(001), with the current along [100]", "r²SCAN": 12.4, "PBEsol": 11.6, "RPBE": 13.9, "r²SCAN with spin–orbit coupling": 12.7}, {"member": "(001), with the current at right angles to [100]", "r²SCAN": 12.4, "PBEsol": 11.6, "RPBE": 13.9, "r²SCAN with spin–orbit coupling": 12.7}, {"member": "(110), with the current along [001]", "r²SCAN": 13.1, "PBEsol": 12.1, "RPBE": 14.3, "r²SCAN with spin–orbit coupling": 13.4}, {"member": "(110), with the current at right angles to [001]", "r²SCAN": 13.0, "PBEsol": 12.3, "RPBE": 14.7, "r²SCAN with spin–orbit coupling": 13.3}, {"member": "(111), with the current along [10-1]", "r²SCAN": 12.3, "PBEsol": 11.6, "RPBE": 14.0, "r²SCAN with spin–orbit coupling": 12.6}, {"member": "(111), with the current at right angles to [10-1]", "r²SCAN": 12.3, "PBEsol": 11.6, "RPBE": 14.0, "r²SCAN with spin–orbit coupling": 12.6}], "agreement": {"margin": 0.1, "all methods": {"on_each_member's_sign": {"agree": 6, "disagree": 0}, "on_each_pair's_order": {"agree": 8, "disagree": 0, "too_close_to_tell": 7}}, "PBEsol against r²SCAN": {"on_each_member's_sign": {"agree": 6, "disagree": 0}, "on_each_pair's_order": {"agree": 8, "disagree": 0, "too_close_to_tell": 7}, "mean_difference": -0.783, "mean_absolute_difference_as_percent_of_the_mean_size": 6.2, "mean_absolute_difference_in_changes_between_members_as_percent_of_their_mean_size": 31.1}, "RPBE against r²SCAN": {"on_each_member's_sign": {"agree": 6, "disagree": 0}, "on_each_pair's_order": {"agree": 8, "disagree": 0, "too_close_to_tell": 7}, "mean_difference": 1.55, "mean_absolute_difference_as_percent_of_the_mean_size": 12.3, "mean_absolute_difference_in_changes_between_members_as_percent_of_their_mean_size": 54.1}, "r²SCAN with spin–orbit coupling against r²SCAN": {"on_each_member's_sign": {"agree": 6, "disagree": 0}, "on_each_pair's_order": {"agree": 8, "disagree": 0, "too_close_to_tell": 7}, "mean_difference": 0.3, "mean_absolute_difference_as_percent_of_the_mean_size": 2.4, "mean_absolute_difference_in_changes_between_members_as_percent_of_their_mean_size": 0.0}}}]}